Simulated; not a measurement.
{"formula": "AgTe2S4", "space_group": "C2/m", "property": "band gap", "method": {"name": "HSE06, without phonons or spin–orbit coupling, but for the values that name the coupling", "program": "dft", "known_error": "In our tests on 80 compounds of Cu or Ag, HSE06 missed the measured gap by 0.35 eV on average, and was usually too narrow."}, "notes": ["The change that spin–orbit coupling makes to the gap is from HSE06 made self-consistent with it.", "Coordinates of k are in the reciprocal axes of the conventional cell.", "The remaining notes are on the crystal's structure and ground state.", "r²SCAN+rVV10 puts Cu's and Ag's filled d levels too high, so such a compound's gap is typically 0.6 to 1.1 eV too narrow, and can close."], "structure": {"cell": {"a": 14.008, "b": 7.582, "c": 7.349, "beta": 110.97}, "sites": [["Ag", "4i", 0.4378, 0, 0.7878], ["Te", "2a", 0, 0, 0], ["Te", "2c", 0, 0, 0.5], ["Te", "4e", 0.25, 0.25, 0], ["S", "4i", 0.2041, 0, 0.2188], ["S", "4i", 0.263, 0, 0.7604], ["S", "8j", 0.0453, 0.2441, 0.7782]], "relaxed_in": "r²SCAN+rVV10", "starting_structure": "a calculated one from the Alexandria database"}, "values": {"band_gap_eV": 0.18, "gap_type": "indirect", "valence_top_at": "zone-boundary point k = (1, 0, 0)", "conduction_bottom_at": "zone-boundary point k = (0, 0, 0.5)", "least_direct_gap_eV": 0.62, "least_direct_gap_at": "zone-boundary point k = (0, 0, 0.5)", "band_gap_with_spin_orbit_eV": 0.18, "least_direct_gap_with_spin_orbit_eV": 0.6}, "ground_state": {"method": "r²SCAN+rVV10", "program": "dft", "energy_above_hull_meV_per_atom": 133, "band_gap_eV": 0.0, "band_gap_with_spin_orbit_eV": 0.0, "magnetic_order": "none"}, "run_times": {"this_property": ["HSE06 single point with band energies, 6 runs (14 atoms): from 11 s (12 k-points, bands at 3 k-points) to 34 s (48 k-points, bands at 5 k-points) on 16 vCPUs (AMD EPYC), summing to 2.3 min.", "HSE06 single point, 3 runs (14 atoms): from 10 s (12 k-points) to 22 s (30 k-points) on 16 vCPUs (AMD EPYC), summing to 48 s.", "HSE06+SOC single point with band energies, 2 runs (14 atoms, 30 k-points): 96 s (bands at 1 k-point) and 2.1 min (bands at 5 k-points) on 32 vCPUs.", "Together these used 2.8 vCPU-hours."]}}